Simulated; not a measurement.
{"formula": "CdSc2S4", "space_group": "Fd-3m", "property": "the gap in a hybrid whose exact exchange follows the crystal's screening at every distance", "method": {"name": "a range-separated dielectric-dependent hybrid, starting from the crystal as relaxed in r²SCAN", "program": "dft", "run_in": "DD-RSH-CAM with spin–orbit coupling", "in_general": "DD-RSH-CAM (Chen et al., 2018, Phys. Rev. Materials 2, 073803) has full exact exchange at short range, and at long range a share 1/ε∞, by r²SCAN. Elements beyond Ni bring spin–orbit coupling, except beside some lanthanides. Zero-point motion is omitted. On 37 semiconductors without O or Cu, at measured cells, its mean error was 0.16 eV, and plain HSE06's 0.22. Many oxides' gaps are 0.5 to 1 eV too wide. The DFT code gives the permittivity, the screening and the levels. Our own scripts fit the range, and find the band edges, taking levels between the k-mesh's points from a like hybrid of shorter range."}, "notes": ["The DFT code calculated the crystal as relaxed in r²SCAN, with no atom moved, and made its orbitals self-consistent in the dielectric-dependent hybrid DD-RSH-CAM. Here its share of exact exchange falls from 100% at short range to 15.5% at long range, and the rest is PBE's. The share is half way down when two electrons are 0.38 Å apart.", "The share at long range is the inverse of the electronic permittivity, which by perturbation theory in r²SCAN is 6.47."], "values": {"band_gap_by_DD-RSH-CAM_in_eV": 2.44, "excess_of_the_least_direct_gap_over_the_band_gap_by_DD-RSH-CAM_in_eV": 0, "electronic_permittivity_by_r²SCAN": 6.47, "inverse_range_of_the_screening_in_Å⁻¹": 1.27}, "structure": {"origin_choice": 2, "cell": {"a": 10.774}, "sites": [["Cd", "8a", 0.125, 0.125, 0.125], ["Sc", "16d", 0.5, 0.5, 0.5], ["S", "32e", 0.2603, 0.2603, 0.2603]], "relaxed_in": "r²SCAN", "starting_structure": "a calculated one from the Materials Project"}, "notes_on_the_results": {"notes": ["The inverse range, μ = 1.27 Å⁻¹, is fitted to the screening, as calculated at 1290 wavevectors in the random-phase approximation on r²SCAN's bands.", "Band gap in DD-RSH-CAM, with spin–orbit coupling: 2.44 eV, direct, at Γ. Without the coupling the band gap is 2.48 eV. The change that the coupling makes was found on a coarser k-mesh."]}, "run_times": {"this_calculation": ["r²SCAN DFPT permittivity and Born charges with their ground state (14 atoms, 4×4×4 k-mesh, further k-points of its own for the field's response): 19 s on 16 vCPUs (Intel Xeon).", "RPA@r²SCAN dielectric matrix at one q-point with its ground state (14 atoms, 1 k-point, 1,304 empty bands, 150 eV screening cutoff): 35 s on 16 vCPUs (Intel Xeon).", "DD-RSH-CAM single point, 2 runs (14 atoms): 21 s (3×3×3 k-mesh) and 55 s (4×4×4 k-mesh) on 16 vCPUs (Intel Xeon).", "r²SCAN+SOC single point with band energies (14 atoms, 3×3×3 k-mesh, with a search for the band edges over many further k-points): 10 s on 16 vCPUs (Intel Xeon).", "DD-RSH-CAM's screened stand-in single point with band energies (14 atoms, 3×3×3 k-mesh, bands at 1 k-point): 43 s on 16 vCPUs (AMD EPYC).", "DD-RSH-CAM+SOC single point (14 atoms, 3×3×3 k-mesh): 3.4 min on 16 vCPUs (Intel Xeon).", "Together these used 1.7 vCPU-hours."]}}